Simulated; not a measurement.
{"formula": "La3Ga3Ge2", "space_group": "Cmcm", "property": "relaxed structure and formation energy", "method": {"name": "r²SCAN", "program": "dft", "known_error": "On alloys and other crystals with few anions or none in our tests, it missed measured formation enthalpies by 0.05 eV per atom and volumes by 1.5% on average. Its competing phases and elements may have used any of our builds. Put on one zero, their energies agreed within 0.13 meV per atom in nine of ten, but about one magnetic run in fifty ended in another state."}, "notes": ["A learned potential took the relaxation's first steps, and DFT finished it. No distortion of lower symmetry was looked for, except any that an order of spins or orbitals brings, so the crystal may be unstable against one.", "The hull is built from a list of measured and predicted phases of these elements, in the same method. Most of those were relaxed by a learned potential and then loosely by DFT, which in a few left the potential's cell as it was.", "The states at the Fermi level are averaged over about 0.1 eV.", "A label such as La1 counts that element's sites, in the structure's order.", "The formation energy is relative to double hcp La, α-Ga and diamond Ge.", "Our list of phases has no other structure of this formula, so none was compared."], "values": {"formation_energy_eV_per_atom": -0.807, "energy_above_hull_meV_per_atom": 68, "cohesive_energy_eV_per_atom": 4.32, "band_gap_eV": 0.0, "states_at_fermi_level_per_eV_per_atom": 0.5, "unenhanced_sommerfeld_coefficient_mJ_per_K2_per_mol_of_atoms": 1.18, "density_g_per_cm3": 6.43, "volume_Å3_per_atom": 24.89, "magnetic_order": "none", "dimensions_of_bonding": 3, "is_polar": false, "nearest_neighbours_Å": {"Ga–Ga": 2.4, "Ga–Ge": 2.52, "La–Ga": 3.04, "La–Ge": 3.18}, "neighbours": {"La1": "5 Ga (2 at 3.04, 1 at 3.13 and 2 at 3.43 Å) and 4 Ge at 3.19 Å", "La2": "4 Ge (2 at 3.18, 1 at 3.35 and 1 at 3.51 Å) and 7 Ga at 3.22 to 3.45 Å", "Ga1": "2 Ge at 2.72 Å (105° apart) and 7 La (1 at 3.13, 4 at 3.42 and 2 at 3.43 Å)", "Ga2": "1 Ga at 2.40 Å, 2 Ge at 2.52 Å and 6 La at 3.04 to 3.45 Å", "Ge": "3 Ga (2 at 2.52 and 1 at 2.72 Å) and 6 La at 3.18 to 3.51 Å"}, "lowest_mixture_of_other_formulas": [{"formula": "La3Ga4Ge2", "space_group": "C2/m", "share_of_atoms": 0.675, "formation_energy_eV_per_atom": -0.855, "structure_is_from": "Alexandria"}, {"formula": "La4Ge3", "space_group": "I-43d", "share_of_atoms": 0.175, "formation_energy_eV_per_atom": -0.974, "structure_is_by_analogy": true}, {"formula": "La2Ga3Ge", "space_group": "Pmm2", "share_of_atoms": 0.15, "formation_energy_eV_per_atom": -0.85, "structure_is_from": "Alexandria"}], "energy_above_that_mixture_meV_per_atom": 68}, "structure": {"cell": {"a": 4.2, "b": 11.671, "c": 16.248}, "sites": [["La", "4c", 0, 0.0554, 0.25], ["La", "8f", 0, 0.3478, 0.0892], ["Ga", "4c", 0, 0.7873, 0.25], ["Ga", "8f", 0, 0.0541, 0.063], ["Ge", "8f", 0, 0.3537, 0.617]], "relaxed_in": "r²SCAN", "before_relaxation": {"source": "a calculated one from the Alexandria database", "space_group": "Cmcm", "cell": {"a": 4.22, "b": 11.664, "c": 16.293}, "sites": [["La", "4c", 0, 0.0606, 0.25], ["La", "8f", 0, 0.3503, 0.0895], ["Ga", "4c", 0, 0.7938, 0.25], ["Ga", "8f", 0, 0.0566, 0.0625], ["Ge", "8f", 0, 0.3502, 0.6175]]}}, "notes_on_the_results": {"notes": ["No lower state came from starting with parallel or opposed spins."]}, "run_times": {"relaxation_and_ground_state": ["The learned potential PET-MAD, first guess at the structure, which DFT may not use (16 atoms): 17 s on 4 vCPUs (Intel Xeon).", "r²SCAN single point, 2 runs (16 atoms): 29 s (96 k-points, light settings) and 52 s (24 k-points, spin-polarised) on 4 vCPUs (Intel Xeon).", "r²SCAN single point, 9 runs: from 13 s (16 atoms, 96 k-points, spin-polarised, light settings) to 45 s (32 atoms, 48 k-points, spin-polarised, light settings) on 16 vCPUs (Intel Xeon), summing to 4.7 min.", "r²SCAN relaxation (16 atoms, 120 k-points, 8 steps): 51 s on 16 vCPUs (Intel Xeon).", "r²SCAN single point with band energies (16 atoms, 120 k-points, bands at 130 k-points): 45 s on 16 vCPUs (Intel Xeon).", "Together these used 1.8 vCPU-hours."]}}